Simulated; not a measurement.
{"property": "how strain changes a hop's barrier", "host": "anatase TiO2", "formula": "TiO2", "defect": "an interstitial Ru", "symbol": "Ru_i", "method": "Plane-wave PAW DFT, in a supercell of 162 sites with one k-point away from Γ, Gaussian smearing of 0.01 eV and no symmetry, at 0 K and without vibrations, dispersion or spin–orbit coupling. The starts are the lowest form and the highest saddle of the lowest path for long-range travel that a search with elastic bands had found in r²SCAN, without strain and with an older build. r²SCAN relaxed the atoms to 0.005 eV/Å without strain, and to 0.01 at each strain of the series. The saddle, to twice those forces, came from a minimum-mode search that tested its curvature and order once but not its ends, and was mostly followed by relaxations across that mode and our own Newton steps along it. HSE06 and PBEsol each moved the atoms again, without strain. Each method has its own lattice and elastic constants, and its cutoff's middle is 570 eV in r²SCAN, 510 eV in HSE06 and 510 eV in PBEsol. Each relaxed cell was searched for lower electronic states. A strained one starts from the unstrained structure and magnetic order, so another form may come lower under strain. Dipoles come from the stress less the perfect supercell's, averaged over the defect's own symmetry. Charged formation energies have Kumagai and Oba's correction, with r²SCAN's static permittivity and its slope in the strain. Their dipoles take the band edge's own slope, in place of the program's estimated offset. A barrier is a plain difference of energies.", "known_error": "This kind missed its check against measurements. The main methods missed five measured migration volumes, all small, by 93% of their mean size on average. Only one was in a host with a gap, germanium, where r²SCAN has the right sign but over twice the size. No saddle's anisotropy was checked. A migration volume can depend on the supercell's size, mostly in oxides and Ge. In r²SCAN a larger supercell changed 13 of 77 migration volumes by over 10% and 0.5 Å³, with a median of 19% among those. Ten of them were among the 32 in oxides, and two among the five in Ge.", "definitions": "Strain and stress are positive in tension. The conventional cell's a lies along x and its b in the plane of x and y, and tensors are listed as xx, yy, zz, yz, xz and xy. The elastic dipole is minus the formation energy's slope in the strain, with the atoms' chemical potentials fixed. The relaxation volume is that energy's slope in the pressure, where 1 Å³ is 6.24 meV/GPa. It's the crystal's change of volume at a fixed number of sites. An atom's listed neighbours are only its nearest, and may leave out bonds that are over about a tenth longer. A charged defect's values depend on where its electrons go, and have the Fermi level tied to the valence band's top unless they name the conduction band. Where a strain splits either edge, dipoles and slopes take its mean. The barrier is the saddle's energy over the lowest form's, which needn't lie beside it, and leaves out the defect's formation. The migration dipole is the saddle's less the mean over the lowest form's orientations, and a positive migration volume means that pressure raises the barrier. Under biaxial strain the crystal is a film on the named plane with a free face, and under uniaxial stress a bar along the named direction with free sides, both by linear elasticity. Slopes are for the printed orientation under each equivalent plane or direction. The series takes at each sign the one that lowers the energy most, as if the defect could turn, and does so for the form and the saddle separately, so it gives the easiest copy of this hop, which needn't be enough for long-range travel. The barrier's slopes hold only while a strain splits the lowest form's orientations by less than kT.", "notes": ["This host's static permittivity grows quickly under tension, and its inverse is extrapolated linearly, so charged states' values there are less sure.", "This charge needn't be the stable one at a given Fermi level."], "host_crystal": {"space_group": "I4_1/amd", "a_b_c_Å": {"r²SCAN": [3.777, 3.777, 9.581], "HSE06": [3.759, 3.759, 9.586], "PBEsol": [3.77, 3.77, 9.553]}, "volume_per_atom_Å3": {"r²SCAN": 11.39, "HSE06": 11.29, "PBEsol": 11.31}, "bulk_modulus_GPa": {"r²SCAN": 189, "HSE06": 201, "PBEsol": 181}, "elastic_constants_in_r²SCAN_GPa": {"C11": 363, "C12": 159, "C13": 152, "C33": 209, "C44": 51, "C66": 65}, "band_gap_eV": {"r²SCAN": 2.52, "HSE06": 3.71, "PBEsol": 2.1}, "gap_under_pressure_meV_per_GPa": {"r²SCAN": -3.4, "HSE06": -1.3, "PBEsol": -7.5}}, "lowest_form": {"charge": 2, "net_spin_μB": 0, "structure_in_r²SCAN": {"point_group_within_0.1_Å": "2/m", "in_words": "One Ru lies between the sites, with 6 O at 2.00 to 2.09 Å and 4 Ti at 2.60 to 2.61 Å.", "nearest_atoms_Å": ["Ru 0.00 0.00 0.00", "O 0.00 -1.03 1.71", "O 0.00 1.03 -1.71", "O 1.70 -0.90 -0.81", "O 1.70 0.90 0.81", "O -1.70 0.90 0.81", "O -1.70 -0.90 -0.81", "Ti -2.00 -1.03 1.32", "Ti 2.00 -1.03 1.32", "Ti 1.99 1.03 -1.32", "Ti -2.00 1.03 -1.32"]}, "Bader_charges_and_volumes_in_r²SCAN": "Ru +1.22 e and 12.3 Å³; the perfect host's O -1.19 e and 13.6 Å³; the perfect host's Ti +2.37 e and 6.9 Å³", "elastic_dipole_eV": {"r²SCAN": [16.1, 8.4, 15.8, -1.2, 0.0, 0.0], "HSE06": [15.8, 8.2, 15.4, -0.9, 0.0, 0.0], "PBEsol": [14.8, 8.5, 15.4, -1.4, 0.0, 0.0]}, "relaxation_volume_Å3": {"r²SCAN": 12.4, "HSE06": 11.3, "PBEsol": 12.6}, "relaxation_volume_with_the_Fermi_level_at_the_conduction_band_Å3": {"r²SCAN": 11.3, "HSE06": 10.8, "PBEsol": 10.2}}, "saddle": {"charge": 2, "net_spin_μB": 0, "structure_in_r²SCAN": {"point_group_within_0.1_Å": "1", "in_words": "One Ru lies between the sites, with 5 O at 1.97 to 2.09 Å, 2 Ti at 2.44 to 2.57 Å and 2 Ti at 2.83 to 2.85 Å. The host's other largest moves are O by 0.37 Å.", "nearest_atoms_Å": ["Ru 0.00 0.00 0.00", "O 0.45 1.83 -0.58", "O -1.35 -0.20 -1.48", "O 0.70 -0.25 1.89", "O 0.40 -2.00 -0.47", "O -1.29 1.30 0.98", "Ti 0.58 1.77 1.58", "Ti -1.49 1.79 -1.09", "Ti 0.50 -2.28 1.59", "Ti -1.48 -2.22 -1.01"]}, "Bader_charges_and_volumes_in_r²SCAN": "Ru +1.22 e and 12.5 Å³", "elastic_dipole_eV": {"r²SCAN": [9.0, 18.9, 15.4, -4.4, 1.7, 1.9], "HSE06": [8.7, 19.0, 15.3, -4.6, 1.5, 1.9], "PBEsol": [9.2, 17.3, 15.0, -4.3, 1.7, 2.0]}, "relaxation_volume_Å3": {"r²SCAN": 12.6, "HSE06": 11.8, "PBEsol": 12.8}, "relaxation_volume_with_the_Fermi_level_at_the_conduction_band_Å3": {"r²SCAN": 11.5, "HSE06": 11.3, "PBEsol": 10.4}}, "hop": {"largest_moves_between_its_ends": "Ru by (-0.8, 0.0, 0.5) Å", "barrier_eV": {"r²SCAN": 1.59, "HSE06": 1.7, "PBEsol": 1.54}, "migration_dipole_eV": {"r²SCAN": [-3.2, 6.7, -0.4, -4.4, 1.7, 1.9], "HSE06": [-3.3, 7.0, -0.2, -4.6, 1.5, 1.9], "PBEsol": [-2.4, 5.7, -0.4, -4.3, 1.7, 2.0]}, "migration_volume_Å3": {"r²SCAN": 0.3, "HSE06": 0.5, "PBEsol": 0.2}, "slopes_of_the_barrier": {"meV_per_%_of_biaxial_strain": {"(0 0 1)": {"r²SCAN": -41, "HSE06": -39, "PBEsol": -38}}, "meV_per_%_of_strain_under_uniaxial_stress": {"[1 0 0]": {"r²SCAN": 42, "HSE06": 46, "PBEsol": 31}, "[0 1 0]": {"r²SCAN": -76, "HSE06": -78, "PBEsol": -63}}}, "classical_rates_with_an_assumed_prefactor_of_1e13_per_s": {"at_400_°C": {"log10_of_hops_per_s": {"r²SCAN": 1.1, "HSE06": 0.2, "PBEsol": 1.5}, "factor_at_1_GPa_of_pressure": {"r²SCAN": 0.97, "HSE06": 0.95, "PBEsol": 0.98}, "range_of_the_methods_in_decades": 1.2}}}, "agreement_of_the_methods": "Each of the defect's volumes and slopes has 3 methods. Of the 7 that aren't close to zero, they agree on every sign, and their range is a median 10% of the largest size.", "series_in_r²SCAN": {"hydrostatic_pressure": {"volume_change_%": [-1.5, 0.0, 1.5], "pressure_GPa": [2.9, 0.0, -2.78], "lowest_form": {"mean_distance_from_Ru_to_its_6_nearest_O_Å": [2.051, 2.056, 2.062]}, "saddle": {"mean_distance_from_Ru_to_its_5_nearest_O_Å": [2.036, 2.039, 2.041]}, "barrier_eV": [1.589, 1.586, 1.579]}, "biaxial_strain_on_(0 0 1)": {"strain_%": [-2.0, -1.0, 0.0, 1.0, 2.0], "stress_GPa": [-5.89, -2.97, 0.0, 3.04, 6.17], "volume_change_per_unit_strain": 0.54, "lowest_form": {"mean_distance_from_Ru_to_its_6_nearest_O_Å": [2.049, 2.053, 2.056, 2.061, 2.065]}, "saddle": {"mean_distance_from_Ru_to_its_5_nearest_O_Å": [2.036, 2.037, 2.039, 2.039, 2.038]}, "barrier_eV": [1.619, 1.615, 1.586, 1.534, 1.459]}, "uniaxial_stress_along_[1 0 0]_unless_another_is_named": {"strain_%": [-1.0, 0.0, 1.0], "stress_GPa": [-2.46, 0.0, 2.42], "volume_change_per_unit_strain": 0.22, "lowest_form": {"direction": ["[0 1 0]", null, "[1 0 0]"], "mean_distance_from_Ru_to_its_6_nearest_O_Å": [2.055, 2.056, 2.059]}, "saddle": {"direction": ["[1 0 0]", null, "[0 1 0]"], "mean_distance_from_Ru_to_its_5_nearest_O_Å": [2.04, 2.039, 2.04]}, "barrier_eV": [1.588, 1.586, 1.553]}}, "run_times": ["r²SCAN relaxation and search for lower states of the perfect supercell, in the DFT code (162 atoms): 199 s on 8 vCPUs (AMD EPYC).", "r²SCAN relaxation and search for lower states, in the DFT code (163 atoms): 797 s on 8 vCPUs (AMD EPYC).", "r²SCAN relaxations and searches for lower states under strain of the perfect supercell, in the DFT code, 4 runs (162 atoms): 384 to 749 s each on 8 vCPUs (AMD EPYC).", "r²SCAN relaxations and searches for lower states under strain, in the DFT code (163 atoms): 5,365 s on 8 vCPUs (AMD EPYC 9755).", "r²SCAN saddle search and search for lower states, in the DFT code (163 atoms): 3,503 s on 8 vCPUs (Intel Xeon).", "r²SCAN saddle searches and searches for lower states under strain, in the DFT code (163 atoms): 16,453 s on 8 vCPUs (AMD EPYC 9755).", "HSE06 relaxation and search for lower states of the perfect supercell, in the DFT code (162 atoms): 39 s on one H200.", "HSE06 relaxation and search for lower states, in the DFT code (163 atoms): 45 s on one H100.", "HSE06 saddle search and search for lower states, in the DFT code (163 atoms): 150 s on one H100.", "PBEsol relaxation and search for lower states of the perfect supercell, in the DFT code (162 atoms): 100 s on 8 vCPUs (AMD EPYC).", "PBEsol relaxation and search for lower states, in the DFT code (163 atoms): 239 s on 8 vCPUs (AMD EPYC 9755).", "PBEsol saddle search and search for lower states, in the DFT code (163 atoms): 458 s on 8 vCPUs (AMD EPYC 9755)."]}